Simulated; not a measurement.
{"formula": "Eu2Ir2O7", "space_group": "Fd-3m", "property": "relaxed structure and formation energy", "method": {"name": "r²SCAN", "program": "our DFT code", "known_error": "On oxides and halides in our tests, it missed measured formation enthalpies by 0.07 eV per atom and volumes by 1% on average. Its competing phases and elements may have used any of our builds. Put on one zero, their energies agreed within 0.13 meV per atom in nine of ten, but about one magnetic run in fifty ended in another state."}, "notes": ["A learned potential took the relaxation's first steps, and DFT finished it. No distortion of lower symmetry was looked for, except any that an order of spins or orbitals brings, so the crystal may be unstable against one.", "The values with spin–orbit coupling rest on a further run, with no atom moved and the spins started along c. All the others leave it out. In our tests on six compounds, our DFT code and VASP differed by 0.01 eV per atom on average in the coupling's effect on the formation energy.", "The hull is built from a list of measured and predicted phases of these elements, in the same method. Most of those were relaxed by a learned potential and then loosely by DFT, which in a few left the potential's cell as it was.", "In our tests the cohesive energies of 22 transition metals missed by 0.4 eV per atom on average, and a compound carries its elements' errors in proportion.", "The states at the Fermi level are averaged over about 0.1 eV.", "A label such as O1 counts that element's sites, in the structure's order.", "The formation energy is relative to distorted bcc Eu (antiferromagnetic in r²SCAN), fcc Ir and O₂ molecules.", "Our list of phases has no other structure of this formula, so none was compared.", "r²SCAN can make the volume of a compound of divalent Eu 5% too small. It also binds trivalent Eu too weakly, by about 0.6 eV for each Eu atom beyond its usual error, in our test against measurement.", "r²SCAN can choose the wrong magnetic order in a metal."], "caution": "Some of these results are doubtful; see the notes after them.", "structure": {"origin_choice": 2, "cell": {"a": 10.294}, "sites": [["Eu", "16c", 0, 0, 0], ["Ir", "16d", 0.5, 0.5, 0.5], ["O", "8a", 0.125, 0.125, 0.125], ["O", "48f", 0.4203, 0.125, 0.125]], "relaxed_in": "r²SCAN", "before_relaxation": {"source": "a calculated one from the Materials Project", "space_group": "Fd-3m", "origin_choice": 2, "cell": {"a": 10.336}, "sites": [["Eu", "16c", 0, 0, 0], ["Ir", "16d", 0.5, 0.5, 0.5], ["O", "8a", 0.125, 0.125, 0.125], ["O", "48f", 0.4211, 0.125, 0.125]]}}, "values": {"formation_energy_eV_per_atom": -2.003, "energy_above_hull_meV_per_atom": 0, "cohesive_energy_eV_per_atom": 5.5, "band_gap_eV": 0.0, "states_at_fermi_level_per_eV_per_atom": 1.07, "unenhanced_sommerfeld_coefficient_mJ_per_K2_per_mol_of_atoms": 2.52, "density_g_per_cm3": 9.75, "volume_Å3_per_atom": 12.4, "magnetic_order": "ferromagnetic", "kind_of_order_is_decided_in_this_method": true, "net_moment_μB_per_formula_unit": 12.91, "formation_energy_with_spin_orbit_eV_per_atom": -2.038, "band_gap_with_spin_orbit_eV": 0.0, "states_at_fermi_level_with_spin_orbit_per_eV_per_atom": 1.09, "dimensions_of_bonding": 3, "is_polar": false, "nearest_neighbours_Å": {"Ir–O": 2.0, "Eu–O": 2.23}, "neighbours": {"Eu": "8 O (2 at 2.23 and 6 at 2.53 Å, the nearest two 180° apart)", "Ir": "6 O at 2.00 Å [IrO₆ octahedron, angles 83 to 97°]", "O1": "4 Eu at 2.23 Å", "O2": "2 Ir at 2.00 Å (131° apart) and 2 Eu at 2.53 Å"}, "shortest_distances_of_other_pairs_Å": {"Eu–Eu": 3.64, "Eu–Ir": 3.64, "Ir–Ir": 3.64}, "lowest_mixture_of_other_formulas": [{"formula": "Eu3IrO7", "space_group": "Cmcm", "share_of_atoms": 0.667, "formation_energy_eV_per_atom": -2.478, "structure_is_from": "the Materials Project"}, {"formula": "IrO2", "space_group": "P4_2/mnm", "share_of_atoms": 0.318, "formation_energy_eV_per_atom": -0.949, "structure_is_from": "the Materials Project"}, {"formula": "Ir", "share_of_atoms": 0.015}], "energy_above_that_mixture_meV_per_atom": -49}, "measured": ["The measured magnetic order of its Ir atoms is antiferromagnetic, in an all-in-all-out pattern, at 7 K, by resonant inelastic x-ray scattering, on a single crystal (Chun et al., arXiv:1803.02248, 2018).", "The measured Néel temperature of its Ir atoms is 120 K, by muon spin rotation (quoted by Clancy et al., arXiv:1510.07934, 2015).", "The measured Debye temperature is 374 K, from the low-temperature heat capacity, on a polycrystal (Matsuhira et al., Journal of the Physical Society of Japan, 2011).", "The measured highest Raman-active phonon that isn't an LO mode is 678 cm⁻¹, a Raman-active T2g mode, at room temperature, by Raman scattering, on a polycrystal (Thomas et al., arXiv:2106.11584, 2021).", "A real order can be non-collinear, or repeat over a longer distance than any of the few arrangements that are calculated."], "notes_on_the_results": {"notes": ["Through its 8 O, Eu shares edges with 6 Eu and 6 Ir. Through its 6 O, Ir shares edges with 6 Eu, and corners with 6 Ir (Ir–O–Ir 131°).", "The relaxed crystal is itself among the listed phases, one from the Materials Project, and the Materials Project or the COD lists a sample in its space group.", "Its Eu has a moment of about 6 μB, which marks it as trivalent, or nearly so. The real trivalent ion has no moment in its ground state, since its orbital moment, which is left out here, cancels its spin. r²SCAN also puts its one empty majority-spin 4f level at or just above the Fermi level, which closes any real gap or makes it far too narrow.", "It has no gap, as the valence and conduction bands overlap, by at least 0.33 eV. r²SCAN puts europium's filled 4f states too high, which often closes a gap, and then makes its magnetic order unreliable. In that functional the crystal's electrons nearly fill whole bands, so the real one may well be a semiconductor."]}, "run_times": {"relaxation_and_ground_state": ["Our DFT code, r²SCAN single point, 12 runs (22 atoms, spin-polarised): from 13 s to 41 s (both of those: 4×4×4 k-mesh, light settings) on 4 vCPUs (AMD EPYC), summing to 4.1 min.", "Our DFT code, r²SCAN single point, 27 runs (spin-polarised): from 10 s (22 atoms, 5×5×5 k-mesh, light settings) to 97 s (44 atoms, 216 k-points) on 16 vCPUs (AMD EPYC), summing to 12 min.", "Our DFT code, r²SCAN relaxation, 2 runs (spin-polarised): 13 s (22 atoms, 5×5×5 k-mesh, 4 steps) and 65 s (44 atoms, 72 k-points, 5 steps) on 16 vCPUs (AMD EPYC).", "Our DFT code, r²SCAN single point with band energies (22 atoms, 432 k-points, bands at 47 k-points, spin-polarised): 26 s on 16 vCPUs (AMD EPYC).", "Our DFT code, r²SCAN single point with density of states (22 atoms, 4×4×4 k-mesh, 8×8×8 k-mesh for the density of states, spin-polarised): 10 s on 16 vCPUs (AMD EPYC).", "Our DFT code, r²SCAN+SOC single point with density of states (22 atoms, 4×4×4 k-mesh, 8×8×8 k-mesh for the density of states): 48 s on 16 vCPUs (AMD EPYC).", "Together these used 4.1 vCPU-hours."]}}